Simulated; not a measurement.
{"formula": "Y2Ir3Sn5", "space_group": "Cmc2_1", "property": "Bader charges", "method": {"name": "r²SCAN, with Bader's analysis of the density", "program": "our DFT code", "known_error": "In our tests on over 100 crystals, our DFT code's and VASP's mean charges of an element differed by 0.01 e in the median, and by about 0.3 e at most, in perchlorates, where our DFT code's match a calculation with all the electrons."}, "notes": ["Sites are numbered by element in the order of the structure's list, and are given only where an element's atoms differ by 0.05 e or more.", "A Bader charge is not an oxidation state: in a salt it's usually smaller, and in an alloy it also counts how the atoms share the space.", "Our own script averages the atoms' charges, and gives any maximum of the density on a bond between two like atoms of a non-metal or metalloid to those atoms.", "Electrons between the atoms, as in an electride, count as an atom's unless the density has a maximum there.", "The values leave out spin–orbit coupling."], "values": {"mean_charges_e": {"Y": 1.7, "Ir": -1.62, "Sn": 0.29}, "charges_of_unlike_sites_e": {"Y1": 1.73, "Y2": 1.67, "Ir1": -1.68, "Ir2": -1.5, "Ir3": -1.69, "Sn1": 0.17, "Sn2": 0.42, "Sn3": 0.17, "Sn4": 0.49, "Sn5": 0.23}, "mean_basin_volumes_Å3": {"Y": 15.6, "Ir": 25.3, "Sn": 20.8}}, "structure": {"cell": {"a": 4.404, "b": 26.406, "c": 7.263}, "sites": [["Y", "4a", 0, 0.0238, 0], ["Y", "4a", 0, 0.3284, 0.0248], ["Ir", "4a", 0, 0.1061, 0.7443], ["Ir", "4a", 0, 0.2768, 0.5306], ["Ir", "4a", 0, 0.4498, 0.7793], ["Sn", "4a", 0, 0.0974, 0.3735], ["Sn", "4a", 0, 0.2052, 0.8156], ["Sn", "4a", 0, 0.2096, 0.2443], ["Sn", "4a", 0, 0.3801, 0.4926], ["Sn", "4a", 0, 0.4527, 0.161]], "relaxed_in": "r²SCAN", "starting_structure": "a calculated one from the Alexandria database"}, "ground_state": {"method": "r²SCAN", "program": "our DFT code", "energy_above_hull_meV_per_atom": 0, "magnetic_order": "none"}, "run_times": {"this_property": ["Our DFT code, r²SCAN single point with Bader charges (20 atoms, 288 k-points): 1.8 min on 16 vCPUs (Intel Xeon)."]}}